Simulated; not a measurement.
{"series": "interstitial H in a stack of amorphous Al₂O₃ on amorphous InGa₃Zn₂O₈, by its depth at interface 1, amorphous InGa₃Zn₂O₈ under amorphous Al₂O₃", "what_changes": "its depth, and with it the local bonds and strain, and the potential of any built-in field, which in a glass is an accident of this small cell", "about": "These values are gathered from the members' own records, and the series may have further members that aren't given here. A pair of members is compared in the methods that have both. The methods disagree on it if two put it in opposite orders, each by more than any stated margin, and it's otherwise too close to tell if one is within that margin. Signs are counted likewise. A percentage is null where the mean size is within the margin. Agreement between methods doesn't show that they're right.", "quantities": [{"quantity": "the formation energy of charge 0, in eV, with atoms exchanged with their elements"}, {"quantity": "the level +1/0, in eV over the valence edge of amorphous InGa₃Zn₂O₈", "methods_and_checks": ["Plane-wave PAW DFT, with waves that fade out about a cutoff of 510 eV and end at 561, the one k-point (¼, ¼, ¼) and 0.01 eV of Gaussian smearing. The meta-GGA r²SCAN and the screened hybrid HSE06 each relaxed all the atoms, at a fixed lattice. Each cell is a periodic stack of 200 to 350 atoms or so, and a charge's images are corrected for in a model of layered dielectrics. Each charge has the lowest form that a search found near that site with the charge kept at the defect. Where a level lies outside the stack's gap, one of its charges is only metastable, and may lie several eV over a form that gives its carrier to the bands. A layer's band edges are calculated apart, in the same functional on a k-mesh, and lined up by the potential at its inner atoms. They are the bulk material's, and lack a thin layer's confinement, though a monolayer's are those of the lone sheet. A crystal's have r²SCAN's shift from spin–orbit coupling, which nothing else has, and a glass's lie in the tails of its bands. Against 10 measured levels of dangling bonds at Si and SiC under SiO₂, HSE06 was 0.58 eV off on average (28% of the gap). That failed our check, as it did no better between like cases than predicting no change. On Si its +1/0 levels were on average 0.31 eV too low (28%), and its 0/−1 levels 0.13 eV too high (12%). On SiC those of a C adatom over a second-layer C, which may not be the measured centre, were 2.01 eV too high (62%). Against 46 measured levels of main-group defects in bulk crystals, placed in the middle of such stacks' channels, HSE06 gave a value for 43, and was 0.13 eV off on average (7% of the gap). That missed our marks, but beat predicting no change between like cases. Against 24 measured levels of transition metals placed likewise, HSE06 was 0.18 eV off on average (13% of the gap). That passed our check. Against 9 measured levels in insulators, which are less surely assigned, HSE06 gave a value for 7, and was 0.54 eV off on average (8% of the insulator's calculated gap), mostly too low. That missed our marks, but beat predicting no change between like cases. Against 36 measured valence offsets at insulators, HSE06 was 0.73 eV off on average (36% of their size), mostly too low. That missed our marks, but beat predicting no change between like cases. HSE06's isotropic hyperfine couplings were a median of 22% from 9 measured ones. That missed our marks, but beat predicting no change between like cases."], "members": [{"member": "in charge +1, 6.3 Å into the amorphous InGa₃Zn₂O₈ from interface 1, amorphous InGa₃Zn₂O₈ under amorphous Al₂O₃; in charge 0, 5.5 Å into the amorphous InGa₃Zn₂O₈ from interface 2, amorphous InGa₃Zn₂O₈ over amorphous Al₂O₃ (started beside O224)", "note": "In HSE06 these two charges are never the lowest together. In charge +1 the atoms ended in different forms in HSE06 and r²SCAN, so part of their difference is one of structure.", "HSE06": 5.68, "HISS": 6.33, "TASK": 4.88, "r²SCAN": 4.55}, {"member": "in charge +1, 3.5 Å into the amorphous InGa₃Zn₂O₈ from interface 1, amorphous InGa₃Zn₂O₈ under amorphous Al₂O₃; in charge 0, 0.6 Å into the amorphous InGa₃Zn₂O₈ from interface 1, amorphous InGa₃Zn₂O₈ under amorphous Al₂O₃ (started beside O216)", "note": "In HSE06 these two charges are never the lowest together.", "TASK": 4.79, "r²SCAN": 4.43}, {"member": "in charge +1, 0.9 Å into the amorphous InGa₃Zn₂O₈ from interface 1, amorphous InGa₃Zn₂O₈ under amorphous Al₂O₃; in charge 0, 0.6 Å into the amorphous InGa₃Zn₂O₈ from interface 1, amorphous InGa₃Zn₂O₈ under amorphous Al₂O₃ (started beside O253)", "note": "In HSE06 these two charges are never the lowest together. In charge 0 the atoms ended in different forms in HSE06 and r²SCAN, so part of their difference is one of structure.", "TASK": 4.44, "r²SCAN": 4.22}, {"member": "in charge +1, 0.7 Å into the amorphous InGa₃Zn₂O₈ from interface 1, amorphous InGa₃Zn₂O₈ under amorphous Al₂O₃; in charge 0, 0.6 Å into the amorphous InGa₃Zn₂O₈ from interface 1, amorphous InGa₃Zn₂O₈ under amorphous Al₂O₃ (started beside O134)", "note": "In HSE06 these two charges are never the lowest together. In HSE06's charge 0 the H is no atom or hydride, but still a proton on an anion, and each electron beyond charge +1 lies on the stack's own atoms beside it. A cell of twice the area moves HSE06's energy of charge 0 by +0.20 eV, so the values aren't converged to better than that.", "HSE06": 5.34, "HISS": 6.01, "TASK": 4.99, "r²SCAN": 4.42}, {"member": "in charge +1, 0.6 Å into the amorphous Al₂O₃ from interface 1, amorphous InGa₃Zn₂O₈ under amorphous Al₂O₃; in charge 0, 0.6 Å into the amorphous Al₂O₃ from interface 1, amorphous InGa₃Zn₂O₈ under amorphous Al₂O₃ (started beside O101)", "note": "In HSE06 these two charges are never the lowest together. In charge 0 and −1 the atoms ended in different forms in HSE06 and r²SCAN, so part of their difference is one of structure. In HSE06's charge 0 and −1 the H is no atom or hydride, but still a proton on an anion, and each electron beyond charge +1 lies on the stack's own atoms beside it.", "HSE06": 5.21, "HISS": 5.9, "TASK": 4.39, "r²SCAN": 4.38}, {"member": "in charge +1, 2.1 Å into the amorphous Al₂O₃ from interface 1, amorphous InGa₃Zn₂O₈ under amorphous Al₂O₃; in charge 0, 1.9 Å into the amorphous Al₂O₃ from interface 1, amorphous InGa₃Zn₂O₈ under amorphous Al₂O₃ (started beside O229)", "note": "In HSE06 these two charges are never the lowest together. In HSE06's charge 0 the H is no atom or hydride, but still a proton on an anion, and each electron beyond charge +1 lies on the stack's own atoms beside it.", "HSE06": 3.89, "HISS": 4.52, "TASK": 3.21, "r²SCAN": 2.91}, {"member": "in charge +1, 4.9 Å into the amorphous Al₂O₃ from interface 2, amorphous InGa₃Zn₂O₈ over amorphous Al₂O₃; in charge 0, 5.7 Å into the amorphous Al₂O₃ from interface 2, amorphous InGa₃Zn₂O₈ over amorphous Al₂O₃ (started beside O79)", "note": "In HSE06 these two charges are never the lowest together. Its own record counts from the other face of amorphous InGa₃Zn₂O₈, whose edge differs by +0.09 eV in HSE06.", "HSE06": 5.74, "HISS": 6.37, "TASK": 4.97, "r²SCAN": 4.62}]}, {"quantity": "the level 0/−1, in eV over the valence edge of amorphous InGa₃Zn₂O₈", "methods_and_checks": ["Plane-wave PAW DFT, with waves that fade out about a cutoff of 510 eV and end at 561, the one k-point (¼, ¼, ¼) and 0.01 eV of Gaussian smearing. The meta-GGA r²SCAN and the screened hybrid HSE06 each relaxed all the atoms, at a fixed lattice. Each cell is a periodic stack of 200 to 350 atoms or so, and a charge's images are corrected for in a model of layered dielectrics. Each charge has the lowest form that a search found near that site with the charge kept at the defect. Where a level lies outside the stack's gap, one of its charges is only metastable, and may lie several eV over a form that gives its carrier to the bands. A layer's band edges are calculated apart, in the same functional on a k-mesh, and lined up by the potential at its inner atoms. They are the bulk material's, and lack a thin layer's confinement, though a monolayer's are those of the lone sheet. A crystal's have r²SCAN's shift from spin–orbit coupling, which nothing else has, and a glass's lie in the tails of its bands. Against 10 measured levels of dangling bonds at Si and SiC under SiO₂, HSE06 was 0.58 eV off on average (28% of the gap). That failed our check, as it did no better between like cases than predicting no change. On Si its +1/0 levels were on average 0.31 eV too low (28%), and its 0/−1 levels 0.13 eV too high (12%). On SiC those of a C adatom over a second-layer C, which may not be the measured centre, were 2.01 eV too high (62%). Against 46 measured levels of main-group defects in bulk crystals, placed in the middle of such stacks' channels, HSE06 gave a value for 43, and was 0.13 eV off on average (7% of the gap). That missed our marks, but beat predicting no change between like cases. Against 24 measured levels of transition metals placed likewise, HSE06 was 0.18 eV off on average (13% of the gap). That passed our check. Against 9 measured levels in insulators, which are less surely assigned, HSE06 gave a value for 7, and was 0.54 eV off on average (8% of the insulator's calculated gap), mostly too low. That missed our marks, but beat predicting no change between like cases. Against 36 measured valence offsets at insulators, HSE06 was 0.73 eV off on average (36% of their size), mostly too low. That missed our marks, but beat predicting no change between like cases. HSE06's isotropic hyperfine couplings were a median of 22% from 9 measured ones. That missed our marks, but beat predicting no change between like cases."], "members": [{"member": "in charge 0, 5.5 Å into the amorphous InGa₃Zn₂O₈ from interface 2, amorphous InGa₃Zn₂O₈ over amorphous Al₂O₃; in charge −1, 6.2 Å into the amorphous InGa₃Zn₂O₈ from interface 1, amorphous InGa₃Zn₂O₈ under amorphous Al₂O₃ (started beside O224)", "note": "In HSE06 these two charges are never the lowest together. In charge +1 the atoms ended in different forms in HSE06 and r²SCAN, so part of their difference is one of structure.", "HSE06": 1.56, "HISS": 2.16, "TASK": 0.65, "r²SCAN": 0.79}, {"member": "in charge 0, 0.6 Å into the amorphous InGa₃Zn₂O₈ from interface 1, amorphous InGa₃Zn₂O₈ under amorphous Al₂O₃; in charge −1, 1.7 Å into the amorphous InGa₃Zn₂O₈ from interface 1, amorphous InGa₃Zn₂O₈ under amorphous Al₂O₃ (started beside O134)", "note": "In HSE06 these two charges are never the lowest together. In HSE06's charge 0 the H is no atom or hydride, but still a proton on an anion, and each electron beyond charge +1 lies on the stack's own atoms beside it. A cell of twice the area moves HSE06's energy of charge 0 by +0.20 eV, so the values aren't converged to better than that.", "HSE06": 2.49, "HISS": 3.12, "TASK": 0.83, "r²SCAN": 1.4}, {"member": "in charge 0, 0.6 Å into the amorphous InGa₃Zn₂O₈ from interface 1, amorphous InGa₃Zn₂O₈ under amorphous Al₂O₃; in charge −1, 0.6 Å into the amorphous InGa₃Zn₂O₈ from interface 1, amorphous InGa₃Zn₂O₈ under amorphous Al₂O₃ (started beside O253)", "note": "In HSE06 these two charges are never the lowest together. In charge 0 the atoms ended in different forms in HSE06 and r²SCAN, so part of their difference is one of structure.", "TASK": 0.66, "r²SCAN": 0.84}, {"member": "in charge 0, 0.6 Å into the amorphous InGa₃Zn₂O₈ from interface 1, amorphous InGa₃Zn₂O₈ under amorphous Al₂O₃; in charge −1, 0.6 Å into the amorphous InGa₃Zn₂O₈ from interface 1, amorphous InGa₃Zn₂O₈ under amorphous Al₂O₃ (started beside O216)", "note": "In HSE06 these two charges are never the lowest together.", "TASK": 0.66, "r²SCAN": 0.86}, {"member": "in charge 0, 0.6 Å into the amorphous Al₂O₃ from interface 1, amorphous InGa₃Zn₂O₈ under amorphous Al₂O₃; in charge −1, 0.6 Å into the amorphous Al₂O₃ from interface 1, amorphous InGa₃Zn₂O₈ under amorphous Al₂O₃ (started beside O101)", "note": "In HSE06 these two charges are never the lowest together. In charge 0 and −1 the atoms ended in different forms in HSE06 and r²SCAN, so part of their difference is one of structure. In HSE06's charge 0 and −1 the H is no atom or hydride, but still a proton on an anion, and each electron beyond charge +1 lies on the stack's own atoms beside it.", "HSE06": 2.01, "HISS": 2.59, "TASK": 1.33, "r²SCAN": 0.87}, {"member": "in charge 0, 1.9 Å into the amorphous Al₂O₃ from interface 1, amorphous InGa₃Zn₂O₈ under amorphous Al₂O₃; in charge −1, 0.4 Å into the amorphous Al₂O₃ from interface 1, amorphous InGa₃Zn₂O₈ under amorphous Al₂O₃ (started beside O229)", "note": "In HSE06 these two charges are never the lowest together. In HSE06's charge 0 the H is no atom or hydride, but still a proton on an anion, and each electron beyond charge +1 lies on the stack's own atoms beside it.", "HSE06": 3.15, "HISS": 3.65, "TASK": 2.29, "r²SCAN": 2.26}, {"member": "in charge 0, 5.7 Å into the amorphous Al₂O₃ from interface 2, amorphous InGa₃Zn₂O₈ over amorphous Al₂O₃; in charge −1, 4.1 Å into the amorphous Al₂O₃ from interface 1, amorphous InGa₃Zn₂O₈ under amorphous Al₂O₃ (started beside O79)", "note": "In HSE06 these two charges are never the lowest together. Its own record counts from the other face of amorphous InGa₃Zn₂O₈, whose edge differs by +0.09 eV in HSE06.", "HSE06": 2.22, "HISS": 2.87, "TASK": 1.36, "r²SCAN": 1.42}]}, {"quantity": "the formation energy of charge +1, in eV, with atoms exchanged with their elements and the Fermi level at the valence edge of amorphous InGa₃Zn₂O₈"}, {"quantity": "the level +1/−1, in eV over the valence edge of amorphous InGa₃Zn₂O₈", "methods_and_checks": ["Plane-wave PAW DFT, with waves that fade out about a cutoff of 510 eV and end at 561, the one k-point (¼, ¼, ¼) and 0.01 eV of Gaussian smearing. The meta-GGA r²SCAN and the screened hybrid HSE06 each relaxed all the atoms, at a fixed lattice. Each cell is a periodic stack of 200 to 350 atoms or so, and a charge's images are corrected for in a model of layered dielectrics. Each charge has the lowest form that a search found near that site with the charge kept at the defect. Where a level lies outside the stack's gap, one of its charges is only metastable, and may lie several eV over a form that gives its carrier to the bands. A layer's band edges are calculated apart, in the same functional on a k-mesh, and lined up by the potential at its inner atoms. They are the bulk material's, and lack a thin layer's confinement, though a monolayer's are those of the lone sheet. A crystal's have r²SCAN's shift from spin–orbit coupling, which nothing else has, and a glass's lie in the tails of its bands. Against 10 measured levels of dangling bonds at Si and SiC under SiO₂, HSE06 was 0.58 eV off on average (28% of the gap). That failed our check, as it did no better between like cases than predicting no change. On Si its +1/0 levels were on average 0.31 eV too low (28%), and its 0/−1 levels 0.13 eV too high (12%). On SiC those of a C adatom over a second-layer C, which may not be the measured centre, were 2.01 eV too high (62%). Against 46 measured levels of main-group defects in bulk crystals, placed in the middle of such stacks' channels, HSE06 gave a value for 43, and was 0.13 eV off on average (7% of the gap). That missed our marks, but beat predicting no change between like cases. Against 24 measured levels of transition metals placed likewise, HSE06 was 0.18 eV off on average (13% of the gap). That passed our check. Against 9 measured levels in insulators, which are less surely assigned, HSE06 gave a value for 7, and was 0.54 eV off on average (8% of the insulator's calculated gap), mostly too low. That missed our marks, but beat predicting no change between like cases. Against 36 measured valence offsets at insulators, HSE06 was 0.73 eV off on average (36% of their size), mostly too low. That missed our marks, but beat predicting no change between like cases. HSE06's isotropic hyperfine couplings were a median of 22% from 9 measured ones. That missed our marks, but beat predicting no change between like cases."], "members": [{"member": "in charge +1, 6.3 Å into the amorphous InGa₃Zn₂O₈ from interface 1, amorphous InGa₃Zn₂O₈ under amorphous Al₂O₃; in charge −1, 6.2 Å into the amorphous InGa₃Zn₂O₈ from interface 1, amorphous InGa₃Zn₂O₈ under amorphous Al₂O₃ (started beside O224)", "note": "In charge +1 the atoms ended in different forms in HSE06 and r²SCAN, so part of their difference is one of structure.", "HSE06": 3.62, "HISS": 4.24, "TASK": 2.76, "r²SCAN": 2.67}, {"member": "in charge +1, 0.9 Å into the amorphous InGa₃Zn₂O₈ from interface 1, amorphous InGa₃Zn₂O₈ under amorphous Al₂O₃; in charge −1, 3.9 Å into the amorphous InGa₃Zn₂O₈ from interface 1, amorphous InGa₃Zn₂O₈ under amorphous Al₂O₃ (started beside O117)", "note": "In charge +1 the atoms ended in different forms in HSE06 and r²SCAN, so part of their difference is one of structure.", "HSE06": 3.66, "HISS": 4.32, "TASK": 2.64, "r²SCAN": 2.6}, {"member": "in charge +1, 3.5 Å into the amorphous InGa₃Zn₂O₈ from interface 1, amorphous InGa₃Zn₂O₈ under amorphous Al₂O₃; in charge −1, 0.6 Å into the amorphous InGa₃Zn₂O₈ from interface 1, amorphous InGa₃Zn₂O₈ under amorphous Al₂O₃ (started beside O216)", "HSE06": 3.63, "HISS": 4.23, "TASK": 2.73, "r²SCAN": 2.64}, {"member": "in charge +1, 0.7 Å into the amorphous InGa₃Zn₂O₈ from interface 1, amorphous InGa₃Zn₂O₈ under amorphous Al₂O₃; in charge −1, 1.7 Å into the amorphous InGa₃Zn₂O₈ from interface 1, amorphous InGa₃Zn₂O₈ under amorphous Al₂O₃ (started beside O134)", "note": "In HSE06's charge 0 the H is no atom or hydride, but still a proton on an anion, and each electron beyond charge +1 lies on the stack's own atoms beside it. A cell of twice the area moves HSE06's energy of charge 0 by +0.20 eV, so the values aren't converged to better than that.", "HSE06": 3.92, "HISS": 4.57, "TASK": 2.91, "r²SCAN": 2.91}, {"member": "in charge +1, 0.9 Å into the amorphous InGa₃Zn₂O₈ from interface 1, amorphous InGa₃Zn₂O₈ under amorphous Al₂O₃; in charge −1, 0.6 Å into the amorphous InGa₃Zn₂O₈ from interface 1, amorphous InGa₃Zn₂O₈ under amorphous Al₂O₃ (started beside O253)", "note": "In charge 0 the atoms ended in different forms in HSE06 and r²SCAN, so part of their difference is one of structure.", "HSE06": 3.54, "HISS": 4.19, "TASK": 2.55, "r²SCAN": 2.53}, {"member": "in charge +1, 0.6 Å into the amorphous Al₂O₃ from interface 1, amorphous InGa₃Zn₂O₈ under amorphous Al₂O₃; in charge −1, 0.6 Å into the amorphous Al₂O₃ from interface 1, amorphous InGa₃Zn₂O₈ under amorphous Al₂O₃ (started beside O101)", "note": "In charge 0 and −1 the atoms ended in different forms in HSE06 and r²SCAN, so part of their difference is one of structure. In HSE06's charge 0 and −1 the H is no atom or hydride, but still a proton on an anion, and each electron beyond charge +1 lies on the stack's own atoms beside it.", "HSE06": 3.61, "HISS": 4.25, "TASK": 2.86, "r²SCAN": 2.62}, {"member": "in charge +1, 2.1 Å into the amorphous Al₂O₃ from interface 1, amorphous InGa₃Zn₂O₈ under amorphous Al₂O₃; in charge −1, 0.4 Å into the amorphous Al₂O₃ from interface 1, amorphous InGa₃Zn₂O₈ under amorphous Al₂O₃ (started beside O229)", "note": "In HSE06's charge 0 the H is no atom or hydride, but still a proton on an anion, and each electron beyond charge +1 lies on the stack's own atoms beside it.", "HSE06": 3.52, "HISS": 4.09, "TASK": 2.75, "r²SCAN": 2.58}, {"member": "in charge +1, 4.9 Å into the amorphous Al₂O₃ from interface 2, amorphous InGa₃Zn₂O₈ over amorphous Al₂O₃; in charge −1, 4.1 Å into the amorphous Al₂O₃ from interface 1, amorphous InGa₃Zn₂O₈ under amorphous Al₂O₃ (started beside O79)", "note": "Its own record counts from the other face of amorphous InGa₃Zn₂O₈, whose edge differs by +0.09 eV in HSE06.", "HSE06": 3.98, "HISS": 4.62, "TASK": 3.16, "r²SCAN": 3.02}], "agreement": {"margin": 0.05, "HISS against HSE06": {"on_each_member's_sign": {"agree": 8, "disagree": 0}, "on_each_pair's_order": {"agree": 18, "disagree": 0, "too_close_to_tell": 10}, "mean_difference": 0.629, "mean_absolute_difference_as_percent_of_the_mean_size": 17.1, "mean_absolute_difference_in_changes_between_members_as_percent_of_their_mean_size": 18.4}, "TASK against HSE06": {"on_each_member's_sign": {"agree": 8, "disagree": 0}, "on_each_pair's_order": {"agree": 17, "disagree": 1, "too_close_to_tell": 10}, "mean_difference": -0.89, "mean_absolute_difference_as_percent_of_the_mean_size": 24.2, "mean_absolute_difference_in_changes_between_members_as_percent_of_their_mean_size": 68.9}, "r²SCAN against HSE06": {"on_each_member's_sign": {"agree": 8, "disagree": 0}, "on_each_pair's_order": {"agree": 19, "disagree": 0, "too_close_to_tell": 9}, "mean_difference": -0.989, "mean_absolute_difference_as_percent_of_the_mean_size": 26.8, "mean_absolute_difference_in_changes_between_members_as_percent_of_their_mean_size": 24.4}}}, {"quantity": "the formation energy of charge −1, in eV, with atoms exchanged with their elements and the Fermi level at the valence edge of amorphous InGa₃Zn₂O₈"}]}